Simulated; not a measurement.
{"material": "amorphous Ga₈₇Mg₁₃ oxide", "family": "amorphous oxide semiconductors", "design": {"base": "Ga", "second": "Mg", "second_percent": 13, "third": null, "third_percent": 0, "fourth": null, "fourth_percent": 0}, "nominal_atomic_percent": {"Ga": 35.73, "Mg": 5.34, "O": 58.93}, "method": "One cell of this glass, which learned potentials quenched from the melt and DFT then relaxed. One cell's values scatter about the glass's. Springs kept the hot anions from pairing. So fast a quench leaves more disorder than a real glass has, and the composition may really crystallise or unmix. VASP then calculated the cells in r²SCAN+rVV10 at one k-point, without spin. A cell counts as relaxed if no force is over 0.15 eV/Å. A learned potential proposes how the ions follow a strain or a field, and directions in which it slides are pinned. That can leave one cell's modulus a fifth too high. The moduli are Voigt's averages, an upper bound. Neighbours are counted within 1.32 times the cation's usual distance to its three nearest anions, and their means are over the cations. The mean bond length averages each kind of bond's median. The formation energy is from the elements' crystals and molecules, whose runs had their own cutoff and k-meshes, with no correction. The electrons' responses are plain r²SCAN's. The spectrum is of independent electrons on a finer mesh, with the empty bands raised by HSE06's shift. Tauc's line is fitted where α is 30,000 to 200,000 per cm, and no gap is given where it ends well below the cells' lowest transitions. The index is at 633 nm, from ε∞ in a finite field, with that spectrum's dispersion.", "check_against_measurements": {"summary": "Against measurements on dense films and bulk glasses of oxides and oxynitrides, this method's mean error, and its root-mean-square error in a change, were: density 1% low and 5% (45 cases); Young's modulus 18% low and 21% (29 cases); index 1% high and 3% (34 cases); dielectric constant κ 3% low and 37% (76 cases); Tauc gap 13% low and 23% (31 cases, and 1 with no value). Over amorphous materials of all sorts, they were 1% high and 2% for 50 bond lengths, and 1% high and 13% for 53 coordination numbers. No formation energy or thermal conductivity was compared.", "properties": {"density": {"bar": "met", "least_change_taken_as_resolved": "12%"}, "Young's modulus": {"bar": "missed, with an error in a change of 21% (23% among films), against a bar of 11% and 64% for predicting no change", "least_change_taken_as_resolved": "26%"}, "refractive index": {"bar": "missed, with an error in a change of 4.1% among films, against a bar of 3.5% and 19% for predicting no change", "least_change_taken_as_resolved": "7%"}, "dielectric constant κ": {"bar": "missed, with an error in a change of 37% (45% among films), against a bar of 15% and 90% for predicting no change", "least_change_taken_as_resolved": "57%"}, "mean bond length": {"bar": "missed, with an error in a change of 2.7% among films, against a bar of 2% and 22% for predicting no change", "least_change_taken_as_resolved": "4%"}, "mean coordination number": {"bar": "missed, with an error in a change of 13% (15% among films), against a bar of 10% and 69% for predicting no change", "least_change_taken_as_resolved": "17%"}}}, "atoms_in_the_cell": {"Ga": 36, "Mg": 6, "O": 60}, "density_g_per_cm3": 4.81, "youngs_modulus_gpa": 104.19, "mean_coordination": 4.429, "mean_bond_length_angstrom": 1.903, "formation_energy_ev_per_atom": -2.085, "bulk_modulus_gpa": 74.874, "shear_modulus_gpa": 41.082, "failures": [], "structure_from_the_learned_potential": {"cubic_cell_side_angstrom": 10.85, "positions_angstrom": {"Ga": [[0.472, 7.6, 9.694], [2.614, 0.965, 0.646], [3.3, 3.708, 2.469], [7.761, 0.6, 9.217], [4.214, 1.146, 4.221], [8.517, 0.625, 1.639], [10.536, 3.389, 5.693], [7.428, 7.743, 5.722], [3.457, 5.8, 5.696], [3.102, 8.496, 0.209], [3.209, 9.647, 2.917], [4.547, 0.353, 8.648], [5.633, 8.612, 8.546], [8.844, 3.761, 2.797], [5.805, 4.016, 4.385], [10.723, 6.108, 1.654], [6.511, 9.191, 3.025], [1.246, 7.991, 4.507], [9.792, 6.221, 4.455], [2.377, 5.253, 0.012], [8.797, 3.441, 8.621], [1.235, 0.172, 5.974], [6.155, 7.606, 0.581], [6.47, 5.378, 9.737], [7.621, 2.255, 6.402], [5.563, 9.784, 5.583], [9.209, 8.766, 0.362], [0.106, 1.179, 8.96], [4.084, 6.679, 2.956], [9.405, 0.3, 4.73], [5.046, 3.48, 7.434], [0.831, 5.995, 7.151], [2.439, 8.592, 7.465], [1.297, 2.002, 3.624], [0.38, 10.337, 1.972], [8.687, 6.829, 8.571]], "Mg": [[7.283, 6.011, 2.518], [3.996, 2.916, 9.995], [5.587, 0.717, 1.074], [9.892, 9.315, 7.637], [0.141, 2.783, 0.55], [2.233, 3.139, 7.726]], "O": [[0.907, 8.888, 8.438], [10.045, 2.713, 9.628], [7.992, 6.581, 4.431], [9.066, 5.408, 1.933], [6.824, 0.028, 2.409], [3.545, 5.367, 1.654], [9.43, 0.172, 8.555], [2.579, 6.741, 7.155], [5.846, 7.454, 2.522], [7.377, 0.904, 0.105], [7.082, 4.118, 3.136], [5.781, 8.238, 6.641], [8.154, 5.097, 9.011], [4.893, 5.633, 4.428], [4.896, 8.546, 10.474], [0.923, 4.236, 6.702], [6.406, 5.796, 0.626], [9.294, 8.349, 9.441], [2.1, 9.976, 0.698], [3.357, 8.074, 1.97], [2.747, 6.864, 4.347], [4.299, 0.79, 10.426], [2.61, 4.181, 9.44], [7.252, 9.309, 4.747], [10.629, 6.226, 8.629], [7.917, 1.245, 5.008], [10.703, 7.652, 0.61], [5.122, 0.66, 5.739], [6.304, 3.528, 6.095], [9.852, 4.367, 4.294], [4.048, 2.033, 8.084], [10.767, 1.769, 4.84], [7.357, 2.173, 8.262], [9.907, 10.439, 0.608], [9.352, 2.349, 1.808], [4.564, 2.875, 3.649], [4.715, 9.319, 3.998], [8.669, 7.783, 7.015], [9.608, 10.602, 3.021], [10.391, 10.183, 5.911], [1.101, 1.243, 1.971], [1.181, 1.337, 7.432], [1.804, 3.705, 3.476], [0.125, 6.958, 5.729], [0.064, 7.037, 3.242], [3.407, 2.687, 0.982], [2.42, 1.019, 4.744], [9.098, 3.346, 6.804], [1.354, 1.548, 10.243], [6.297, 10.413, 8.538], [2.077, 9.301, 5.83], [1.397, 9.506, 3.338], [0.788, 4.758, 0.827], [3.621, 4.213, 6.558], [3.898, 9.478, 8.197], [5.406, 4.091, 9.135], [6.705, 7.195, 9.143], [3.938, 0.436, 2.424], [7.668, 8.463, 1.238], [2.24, 7.07, 10.252]]}}, "structure_relaxed_by_dft": {"cubic_cell_side_angstrom": 10.767, "positions_angstrom": {"Ga": [[0.456, 7.563, 9.668], [2.606, 0.974, 0.664], [3.376, 3.71, 2.466], [7.683, 0.518, 9.088], [4.448, 1.032, 4.178], [8.439, 0.689, 1.567], [10.372, 3.187, 5.666], [7.375, 7.637, 5.677], [3.379, 5.736, 5.631], [3.035, 8.491, 0.264], [3.148, 9.694, 3.053], [4.504, 0.346, 8.537], [5.533, 8.479, 8.488], [8.766, 3.726, 2.771], [5.784, 3.996, 4.36], [10.627, 6.097, 1.66], [6.615, 9.271, 3.027], [1.161, 7.959, 4.503], [9.744, 6.089, 4.503], [2.371, 5.198, 0.012], [8.624, 3.304, 8.516], [1.187, 0.155, 5.856], [6.051, 7.655, 0.69], [6.378, 5.324, 9.756], [7.339, 2.069, 6.252], [5.729, 9.837, 5.731], [9.122, 8.804, 0.352], [0.088, 1.081, 8.92], [4.037, 6.68, 2.956], [9.286, 0.157, 4.606], [4.973, 3.486, 7.387], [0.84, 5.828, 7.191], [2.379, 8.493, 7.403], [1.48, 1.982, 3.629], [0.386, 10.281, 1.859], [8.602, 6.691, 8.55]], "Mg": [[7.224, 6.005, 2.544], [3.873, 2.867, 9.865], [5.512, 0.718, 1.023], [9.801, 9.155, 7.533], [0.137, 2.784, 0.502], [2.167, 3.022, 7.649]], "O": [[0.863, 8.832, 8.384], [9.865, 2.576, 9.562], [7.939, 6.483, 4.403], [8.973, 5.39, 1.899], [6.739, 0.228, 2.462], [3.543, 5.392, 1.644], [9.328, 0.103, 8.384], [2.571, 6.645, 7.15], [5.818, 7.552, 2.66], [7.265, 0.805, 0.053], [7.011, 4.109, 3.069], [5.737, 8.149, 6.542], [8.066, 4.971, 9.046], [4.833, 5.587, 4.37], [4.829, 8.532, 10.407], [0.82, 4.08, 6.696], [6.31, 5.85, 0.716], [9.158, 8.261, 9.386], [1.931, 9.919, 0.578], [3.403, 8.168, 2.033], [2.718, 6.888, 4.33], [4.258, 0.801, 10.296], [2.534, 4.189, 9.293], [7.351, 9.315, 4.775], [10.544, 6.138, 8.658], [8.075, 1.469, 4.74], [10.618, 7.695, 0.677], [5.538, 0.886, 5.809], [6.271, 3.608, 6.083], [9.826, 4.246, 4.248], [3.965, 2.007, 7.962], [0.085, 1.59, 4.813], [7.156, 2.064, 8.156], [9.844, 10.491, 0.459], [9.275, 2.36, 1.721], [4.652, 2.77, 3.572], [4.741, 9.768, 4.118], [8.612, 7.614, 6.969], [9.476, 10.409, 2.872], [10.28, 9.948, 5.776], [1.098, 1.291, 1.963], [1.162, 1.225, 7.376], [1.951, 3.712, 3.587], [0.152, 6.827, 5.767], [0.024, 6.992, 3.272], [3.361, 2.759, 0.937], [2.617, 0.892, 4.673], [8.908, 3.177, 6.718], [1.397, 1.606, 10.116], [6.238, 10.256, 8.357], [2.044, 9.206, 5.763], [1.326, 9.483, 3.315], [0.784, 4.731, 0.857], [3.532, 4.142, 6.467], [3.853, 9.389, 8.075], [5.314, 4.047, 9.119], [6.605, 7.076, 9.042], [3.857, 0.428, 2.215], [7.58, 8.56, 1.286], [2.225, 7.034, 10.225]]}}, "run_times": ["melt and quench on the learned potential PET-MAD-S 1.6 (with VASP's single points, to correct its pressure), 6 runs (100 to 102 atoms): 1,604 to 2,469 s each on 16 vCPUs (AMD EPYC, Intel Xeon).", "r²SCAN+rVV10 relaxation in VASP, 6 runs (100 to 102 atoms): 449 to 2,394 s each on 16 vCPUs (AMD EPYC, Intel Xeon).", "r²SCAN response to a field in VASP, 4 runs (100 to 102 atoms): 1,132 to 2,991 s each on 16 vCPUs (AMD EPYC, Intel Xeon).", "r²SCAN+rVV10 force constants in VASP, 4 runs (100 to 102 atoms): 754 to 2,404 s each on 16 vCPUs (AMD EPYC, Intel Xeon).", "r²SCAN+rVV10 elastic constants in VASP, 6 runs (100 to 102 atoms): 1,659 to 3,484 s each on 16 vCPUs (AMD EPYC, Intel Xeon).", "HSE06 levels in VASP, 4 runs (100 to 102 atoms): 273 to 695 s each on 16 vCPUs (AMD EPYC, Intel Xeon).", "r²SCAN optical spectrum in VASP, 4 runs (100 to 102 atoms): 1,388 to 3,761 s each on 16 vCPUs (AMD EPYC, Intel Xeon)."]}